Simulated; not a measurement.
{"formula": "LiCaBrCl2", "space_group": "P2_1/m", "property": "relaxed structure and formation energy", "method": {"name": "r²SCAN+rVV10", "program": "dft"}, "notes": ["A learned potential took the relaxation's first steps, and DFT finished it. No distortion of lower symmetry was looked for, except any that an order of spins or orbitals brings, so the crystal may be unstable against one.", "The hull is built from a list of measured and predicted phases of these elements, in the same method. Most of those were relaxed by a learned potential and then loosely by DFT, which in a few left the potential's cell as it was.", "A label such as Cl1 counts that element's sites, in the structure's order.", "The formation energy is relative to bcc Li, fcc Ca, solid Br₂ and Cl₂ molecules.", "Our list of phases has no other structure of this formula, so none was compared.", "The gap of a halide in r²SCAN+rVV10 is typically 25 to 35% too narrow, by our tests."], "structure": {"cell": {"a": 7.512, "b": 4.319, "c": 8.057, "beta": 95.41}, "sites": [["Li", "2e", 0.1433, 0.25, 0.4518], ["Ca", "2e", 0.7349, 0.25, 0.08], ["Br", "2e", 0.1402, 0.25, 0.1396], ["Cl", "2e", 0.4562, 0.25, 0.8248], ["Cl", "2e", 0.8154, 0.25, 0.4334]], "relaxed_in": "r²SCAN+rVV10", "before_relaxation": {"source": "a calculated one from the Alexandria database", "space_group": "P2_1/m", "cell": {"a": 7.766, "b": 4.365, "c": 8.195, "beta": 96.21}, "sites": [["Li", "2e", 0.1379, 0.25, 0.4505], ["Ca", "2e", 0.7334, 0.25, 0.0754], ["Br", "2e", 0.1406, 0.25, 0.1383], ["Cl", "2e", 0.4504, 0.25, 0.8299], ["Cl", "2e", 0.8211, 0.25, 0.4277]]}}, "values": {"formation_energy_eV_per_atom": -2.335, "energy_above_hull_meV_per_atom": 47, "cohesive_energy_eV_per_atom": 3.92, "band_gap_eV": 5.71, "gap_is_direct": false, "least_direct_gap_eV": 5.81, "density_g_per_cm3": 2.52, "volume_Å3_per_atom": 26.02, "magnetic_order": "none", "dimensions_of_bonding": 3, "is_polar": false, "nearest_neighbours_Å": {"Li–Cl": 2.36, "Li–Br": 2.51, "Ca–Cl": 2.74}, "neighbours": {"Li": "3 Cl (2 at 2.36 and 1 at 2.45 Å) and 1 Br at 2.51 Å [LiCl₃Br, with angles of 91, 97, 112 and 133°]", "Ca": "4 Cl (2 at 2.74, 1 at 2.79 and 1 at 2.85 Å) and 3 Br (2 at 3.00 and 1 at 3.04 Å)", "Br": "1 Li at 2.51 Å and 3 Ca (2 at 3.00 and 1 at 3.04 Å)", "Cl1": "3 Ca (2 at 2.74 and 1 at 2.79 Å)", "Cl2": "3 Li (2 at 2.36 and 1 at 2.45 Å) and 1 Ca at 2.85 Å"}, "shortest_distances_of_other_pairs_Å": {"Li–Li": 3.2}, "lowest_mixture_of_other_formulas": [{"formula": "LiCl", "space_group": "Fm-3m", "share_of_atoms": 0.4, "formation_energy_eV_per_atom": -2.126, "structure_is_from": "the Materials Project"}, {"formula": "CaBr2", "space_group": "R-3m", "share_of_atoms": 0.3, "formation_energy_eV_per_atom": -2.298, "structure_is_from": "Alexandria"}, {"formula": "CaCl2", "space_group": "Pbca", "share_of_atoms": 0.3, "formation_energy_eV_per_atom": -2.808, "structure_is_by_analogy": true}], "energy_above_that_mixture_meV_per_atom": 47}, "notes_on_the_results": {"notes": ["Through its 1 Br and 3 Cl, Li shares edges with 2 Li and 1 Ca, and corners with 2 Li (Li–Cl–Li 133°) and 4 Ca. Through its 3 Br and 4 Cl, Ca shares edges with 1 Li and 6 Ca, and corners with 4 Li.", "The CaBr₂ in the mixture lies 7 meV per atom below a measured form, which is in space group Pnnm (COD 4031227).", "The CaCl₂ in the mixture lies 10 meV per atom below a measured form, which is in space group Pnnm (COD 1011280).", "No moments survive from a start with parallel spins.", "The band gap is indirect, from a point near k = (0.38, 0, −0.44) to a point near k = (0.5, 0.45, −0.5). The least direct gap lies at a point near k = (0.31, 0, −0.38). Here k is in the reciprocal axes of the conventional cell."], "on_the_method": {"known_error": "On compounds with a large volume per atom in our tests, it missed measured formation enthalpies by 0.06 eV per atom and volumes by 1.7% on average. Its competing phases and elements may have used any of our builds. Put on one zero, their energies agreed within 0.13 meV per atom in nine of ten, but about one magnetic run in fifty ended in another state."}}, "run_times": {"relaxation_and_ground_state": ["The learned potential PET-MAD, first guess at the structure, which DFT may not use (10 atoms): 12 s on 4 vCPUs (Intel Xeon).", "r²SCAN+rVV10 single point (10 atoms, 36 k-points, spin-polarised): 10 s on 4 vCPUs (Intel Xeon).", "r²SCAN+rVV10 single point (10 atoms, 150 k-points): 6 s on 16 vCPUs (Intel Xeon).", "r²SCAN+rVV10 relaxation (10 atoms, 36 k-points, 6 steps): 6 s on 16 vCPUs (Intel Xeon).", "r²SCAN+rVV10 single point with band energies (10 atoms, 36 k-points, bands at 100 k-points): 9 s on 16 vCPUs (Intel Xeon).", "r²SCAN+rVV10 single point with band energies, 2 runs (10 atoms, 36 k-points): 15 s (bands at 34 k-points) and 19 s (bands at 37 k-points) on 4 vCPUs (Intel Xeon).", "Together these used 9.3 vCPU-minutes."]}}